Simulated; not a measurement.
{"formula": "AmCm3(PO4)4", "space_group": "Cm", "property": "refractive index and optical absorption", "method": {"name": "r²SCAN by independent particles, moved to HSE06's gap, without excitons, local fields, phonons or spin–orbit coupling", "program": "dft", "known_error": "We have no test on magnets, and in our tests on 54 other crystals with direct gaps over 1.2 eV, it missed the refractive index measured below the gap by 3% on average."}, "notes": ["Spin–orbit coupling, which is left out, splits a partly filled f shell, and may change the gap and this spectrum markedly.", "The onsets share the error of HSE06's gap. We have no test on such magnets, and in our tests on four magnetic dioxides of actinides HSE06 missed the measured gap by 0.3 eV on average.", "The remaining notes are on the crystal's structure and ground state.", "Nearly all the compounds of Am and Cm from which the hull is built are copies of like elements' compounds, so a missing competing phase is likelier than usual.", "A partly filled 5f shell has several states in r²SCAN, and a calculation can end in one that is up to 0.1 eV per atom above the lowest, with another gap and another ranking of the magnetic orders. In our tests against measurement, r²SCAN bound trivalent americium too weakly, by about 0.8 eV for each Am atom, and tetravalent by 0.4. So it can make americium divalent where it really isn't.", "The ground state's moments on americium are the spins alone, without the orbital moments that spin–orbit coupling brings. In trivalent americium, the usual kind, the orbital moment cancels the spin, so americium may really have no moment.", "r²SCAN puts the filled 5f levels of americium too high and the empty ones too low, so the real gap may be much wider than r²SCAN's, as it was by 1.5 to 2 eV in our tests of three dioxides.", "The ground state's band edges weren't searched for again with spin–orbit coupling, so its gap with that may be too wide. The ground state's two gaps alone don't show whether spin–orbit coupling has inverted the bands.", "With spin–orbit coupling a gap in r²SCAN is usually too narrow, unless the bands are inverted, so it needn't be nearer the real one than the gap without.", "r²SCAN can choose the wrong magnetic order, or give one to a crystal that really has none."], "caution": "Some of these results are doubtful; see the notes after them.", "values": {"refractive_index_at_long_wavelengths": 1.74, "electronic_permittivity": 3.04, "refractive_index_at_589_nm": 1.76, "refractive_index_at_589_nm_by_polarisation": {"at 41° from c": 1.73, "along b": 1.73, "at 48° from a": 1.8}, "birefringence_at_long_wavelengths": 0.068, "birefringence_at_589_nm": 0.07, "abbe_number": 77, "onset_of_direct_absorption_at_1_per_μm_eV": 5.06, "onset_above_band_gap_eV": 1.5, "onset_of_direct_absorption_at_10_per_μm_eV": 7.72, "direct_absorption_at_589_nm_per_μm": 0, "efficiency_of_an_ideal_solar_cell_0.5_μm_thick_by_direct_absorption_percent": 0.1}, "structure": {"cell": {"a": 9.417, "b": 7.084, "c": 9.418, "beta": 97.54}, "sites": [["Am", "2a", 0.0004, 0, 0.0003], ["Cm", "2a", 0.1253, 0, 0.6253], ["Cm", "2a", 0.5001, 0, 0.5003], ["Cm", "2a", 0.6253, 0, 0.1254], ["P", "2a", 0.2505, 0, 0.2506], ["P", "2a", 0.3758, 0, 0.8749], ["P", "2a", 0.7499, 0, 0.7499], ["P", "2a", 0.8748, 0, 0.3757], ["O", "2a", 0.2133, 0, 0.8835], ["O", "2a", 0.2411, 0, 0.413], ["O", "2a", 0.3849, 0, 0.7124], ["O", "2a", 0.4129, 0, 0.2413], ["O", "2a", 0.7123, 0, 0.3849], ["O", "2a", 0.7408, 0, 0.9124], ["O", "2a", 0.8834, 0, 0.2132], ["O", "2a", 0.9124, 0, 0.7408], ["O", "4b", 0.1733, 0.3283, 0.6733], ["O", "4b", 0.1738, 0.1715, 0.1739], ["O", "4b", 0.4524, 0.1712, 0.9519], ["O", "4b", 0.4516, 0.3284, 0.4522]], "relaxed_in": "r²SCAN", "starting_structure": "a guess, made by putting other elements into another crystal's structure, with its cell estimated from like compounds, by learned potentials and a fit to DFT's volumes"}, "ground_state": {"method": "r²SCAN", "program": "dft", "energy_above_hull_meV_per_atom": 14, "magnetic_order": "ferrimagnetic"}, "notes_on_the_results": {"notes": ["Every transition is moved up by 2.82 eV, which makes the least direct gap 3.57 eV, as in HSE06. That is also its band gap, to within 0.02 eV. The calculated cell, of 48 atoms, is nearly 4 copies of a smaller one, whose bands it folds together, so the least direct gap here may be an indirect gap of that smaller cell.", "The transition across r²SCAN's least direct gap is forbidden or nearly so: its Kane energy 2|p|²/m is under 0.01 eV. No transition at that point up to 3.0 eV higher has a mean Kane energy of 1 eV.", "Direct absorption that is under 1 per μm, but can still matter in a thick piece, begins at the least direct gap of 3.57 eV.", "Some polarisation reaches 1 per μm at 3.58 eV, but from 3.59 to 4.95 eV none does, and only at 6.28 eV do they all. The first polarisation lies at 35° from a and the last nearly perpendicular to the ac plane, 74° apart. In between, the strongest absorption falls back to 0.00 per μm, at 4.66 eV.", "Up to 11 eV, the mean ε₂, smoothed by 0.1 eV, has peaks of 0.74 at 7.9 eV, 2.1 at 9.5 eV and 3.2 at 10.7 eV.", "The shift exceeds the gap that it corrects, so the strength of the absorption near the edge is uncertain. Where that absorption is strong, the index is uncertain too, even at long wavelengths. In a magnet one shift for all transitions is crude, and those within an ion's own shell, which colour many such crystals, are missing. Its magnetic order, with its orbitals, has less symmetry than the given structure, and so adds to any difference between polarisations. Domains, or warmth, would average that part out. With Am and Cm, spin–orbit coupling could lower the edge by anything from almost nothing to about 1.2 eV, and no value from this spectrum is corrected for that. If p, d or f levels of Am and Cm form a band edge, spin–orbit coupling mixes them, which can brighten a weak or forbidden transition, though not one that parity forbids, and can shrink the spread between polarisations. r²SCAN misplaces the f levels of Am and Cm, so the transitions from or to them are unreliable.", "A weaker band lies below the main absorption, and the onset at 1 per μm may be either's.", "The remaining notes are on the crystal's structure and ground state.", "Its opposed Am and Cm moments are equal, as in an antiferromagnet, and it counts as ferrimagnetic only because the cell that was calculated lacks the symmetry that relates their sites in the structure that is given.", "In its magnetic order, a distortion shifts atoms by up to 0.02 Å, which is averaged out in the structure that is given."]}, "run_times": {"this_property": ["HSE06 single point with band energies, 2 runs (48 atoms, 12 k-points, bands at 4 k-points, spin-polarised): 9.2 to 16 min each on 32 vCPUs (AMD EPYC).", "PBEsol+U single point, 2 runs (48 atoms, 8 k-points, spin-polarised): 34 to 38 s each on 16 vCPUs (AMD EPYC).", "PBEsol+U search for the lowest filling of the orbitals (48 atoms, 8 k-points, spin-polarised, light settings): 4.1 min on 16 vCPUs (AMD EPYC).", "r²SCAN single point with independent-particle optics, 2 runs (48 atoms, 64 k-points, spin-polarised): 11 min (1 k-point for the optics, 156 empty bands) and 90 min (232 empty bands, k·p interpolation between the k-points) on 16 vCPUs (AMD EPYC).", "Together these used 42 vCPU-hours."]}}